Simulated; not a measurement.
{"formula": "Zn4TeSe3", "space_group": "P-43m", "property": "point defect", "of": {"defect": "Li on Zn's site"}, "method": {"name": "HSE06 supercell at one k-point, with the atoms relaxed from where r²SCAN+rVV10 left them after a search in PBEsol, and corrected for its size, with r²SCAN+rVV10's changes of energy in a larger supercell of 96 atoms", "program": "VASP 6.6.1, with our DFT code for the band gap and the permittivities, and pydefect 0.10.1 for the correction", "known_error": "Only two deep acceptors' levels were checked, which were 0.06 and 0.13 eV deeper than measured; it binds localised holes less deeply than our study in r²SCAN, by up to 2 eV in the widest gaps; those tests had no larger supercell and no relaxation in the hybrid."}, "notes": ["Charges from +1 to −1 were calculated, in a supercell of 48 atoms whose images lie 10.0 Å apart. There, at one mean-value k-point, away from Γ, VASP relaxed eleven defect structures with PBEsol, and then, with r²SCAN+rVV10, the best at each charge that the defect held. A relaxation stops, often at its first step in the second functional, once it is predicted to gain under 4 meV more in the first or 8 meV in the second, and that gain is counted. One that runs out of steps may have up to 50 meV left. The size correction (after Kumagai and Oba) uses a static permittivity of 9.7.", "Only the nearest neighbours are listed, so longer bonds may be left out.", "A shallow level's depth isn't the hybrid's own, since the model takes its mass and permittivity from the study in r²SCAN.", "The remaining notes are on the crystal's structure and ground state.", "The gap in r²SCAN+rVV10 is typically 20 to 30% too narrow, by our tests.", "With spin–orbit coupling a gap in r²SCAN+rVV10 is usually too narrow, so it needn't be nearer the real one than the gap without."], "values": {"host_band_gap_eV": 2.13, "stable_charges": [0, -1], "further_charges_may_be_stable": true, "transition_levels": [{"charges": "0/-1", "above_valence_band_eV": 0.1, "below_conduction_band_eV": 2.03, "kind": "shallow acceptor"}]}, "structure": {"cell": {"a": 5.754}, "sites": [["Zn", "4e", 0.2591, 0.2591, 0.2591], ["Te", "1a", 0, 0, 0], ["Se", "3c", 0, 0.5, 0.5]], "relaxed_in": "r²SCAN+rVV10", "starting_structure": "an ordered model of a disordered alloy, made by putting other elements into a structure from the Materials Project or the Crystallography Open Database and relaxing it with the learned potential PET-OMat"}, "ground_state": {"method": "r²SCAN+rVV10", "program": "our DFT code", "energy_above_hull_meV_per_atom": 20, "magnetic_order": "none"}, "notes_on_the_results": {"notes": ["VASP then relaxed the perfect cell and four of the defect's structures in HSE06, on the same lattice but without dispersion forces. The perfect cell's atoms hardly moved. The valence-band top is the perfect cell's highest level, moved by r²SCAN's step from its k-point to the true top, and the gap of 2.1 eV is HSE06's by our DFT code. These values leave out spin–orbit coupling, which narrows the ground state's gap by 0.17 eV.", "With r²SCAN+rVV10, VASP also relaxed the states that are stable or nearly so in a larger supercell, of 96 atoms whose images lie 14.1 Å apart, and corrected them likewise. That changed their energies by −0.07 eV at 0 and −0.02 eV at −1. HSE06 wasn't run in that cell, and its energies at those charges are given the same changes.", "As the Fermi level rises through the gap, the defect's charge goes from 0 to −1. (0/−1) is shallow: no deeper state of its hole was found, and a hydrogen-like model with a calculated band mass of 0.68 free-electron masses binds it by roughly 0.097 eV. No positive state was found to be stable in the gap (but no starting structure put a second hole into the first one's distortion).", "Counting from the valence-band top, the study from r²SCAN+rVV10's energies, in the same gap, has (0/−1) at 0.22 eV. That study's energy at a charge of 0 isn't plain r²SCAN's, whose self-interaction tends to spread a carrier. The trapped hole's energy is taken from its orbital, as calculated in the same structure without that carrier.", "At a charge of −1, it has 3 Se at 2.46 Å and 1 Te at 2.61 Å, where Zn had 3 Se at 2.46 Å and 1 Te at 2.58 Å.", "At a charge of +1 it can rearrange, but the best such structure that was found misses being stable by 0.16 eV where it comes nearest: it has 3 Se at 2.36 to 2.51 Å and 1 Te at 2.74 Å, where Zn had 3 Se at 2.46 Å and 1 Te at 2.58 Å, and lies 0.7 Å off the site, and one Se atom has moved 0.8 Å off its site.", "The defect's own relaxation in HSE06 gained 0.02 eV at +1, 0.07 eV at 0 and 0.01 eV at −1."]}, "run_times": {"this_property": ["Our DFT code, r²SCAN single point, 2 runs (8 atoms): 8 s (54 k-points) and 8 s (256 k-points) on 4 vCPUs (AMD EPYC).", "Our DFT code, r²SCAN single point with band energies, 3 runs (8 atoms): from 7 s (54 k-points, bands at 3 k-points) to 10 s (54 k-points, bands at 36 k-points) on 4 vCPUs (AMD EPYC), summing to 25 s.", "Our DFT code, HSE06 single point (8 atoms, 54 k-points): 17 s on 16 vCPUs (AMD EPYC).", "Our DFT code, r²SCAN DFPT Γ-point phonons, permittivity and Born charges with their ground state (8 atoms, 5×5×5 k-mesh, 7×7×7 k-mesh for the density and further k-points of its own for the field's response): 40 s on 16 vCPUs (AMD EPYC).", "pydefect, finite-size charge corrections, 17 runs: 2 to 5 s each on 4 vCPUs, summing to 44 s.", "Its runs, timed or not, include those on the perfect crystal, and the semilocal search for the defect's structures."]}}